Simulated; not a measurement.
{"property": "XPS core-level shifts at a defect", "host": "silicon", "formula": "Si", "space_group": "Fd-3m", "defect": "B on a site of Si next to an interstitial F", "symbol": "B_Si–F_i(0)", "charge": 0, "series": ["Core-level shifts of B in silicon", "Core-level shifts of F in silicon", "Core-level shifts of the host's atoms around a guest on a site of Si next to an interstitial F in silicon"], "method": "Every value is calculated by DFT, and not measured, in the plane-wave PAW program VASP 6.6.1. The cell has 216 sites, on a lattice from r²SCAN in our DFT code, with one mean-value k-point, a cutoff of 410 eV and the PAW files B_GW, F and Si_GW. The start is the lowest state of this charge in an earlier search of many sites, shapes and spins, in r²SCAN and HSE06. Its relaxation is in the meta-GGA r²SCAN, as a closed shell. That state's bonds, charges and core levels are used to choose at most three atoms, within 5.5 Å of the defect. On that structure, r²SCAN, the screened hybrid HSE06 and the GGA PBEsol give each one's binding energy as the difference of two total energies (ΔSCF), without and with a whole core hole. Its electron leaves the cell, the valence electrons relax, and the atoms and the other core electrons are held. The hole has no spin, and there is no spin–orbit coupling. Such an energy holds a constant of the PAW file, so only its shift is given, from a reference in the same supercell. Our own code aligns each cell with the perfect one by its far atoms' core levels, and takes out the potential of a charged defect's images, as Kumagai and Oba's point charges (Phys. Rev. B 89, 195205) in the crystal's calculated static permittivity. The warm-ups start from neutral atoms' density, which in a charged cell draws a harmless warning from VASP's mixer (BRMIX).", "definitions": "A positive shift is to a higher binding energy. It's that between two peaks of one sample, with one Fermi level, in the limit of few defects. A defect that moves the Fermi level also moves all the peaks together, which isn't counted. A charged defect's own potential is counted, with no screening by free carriers or by a nearby defect of the other sign. The initial-state part is from the Kohn–Sham core level in the ground state, and the screening part is the rest, which is negative where the electrons screen the hole better than at the reference. The final state is the one that an SCF with a closed shell reached, and there are no satellites, widths or intensities. Few atoms lie beside a dilute defect, so a shift doesn't show that its peak could be seen. A small v is a vacancy.", "lab_check": "This method missed its lab check, whose mark was a mean miss of 25%. On 36 shifts of a host's atom with one or two known bonds changed, r²SCAN's mean miss was 0.63 eV, or 56% of the measured shifts' mean size (59% in HSE06 and 52% in PBEsol). Of the 34 that were measured at 0.3 eV or more, it gave 33 the right sign and 1 almost no shift, but it gave the smaller shift of Si–H in silicon the wrong sign. All are lines of O, C, Si, Ge or As, so no metal's line was checked, and none was measured at a lone defect in a bulk crystal. They are of the same bond at a surface, at an interface or in a film, where its strain, screening and charge differ. Our shift was too large in 13 of the 14 where our defect was charged (mostly O–H), and too small in 15 of the 22 where it was neutral. On 6 shifts between two forms of a guest, mostly in heavily doped or implanted samples, r²SCAN's mean miss was 2.55 eV (89%), with every sign right. Most of that miss is from two shifts in SiO₂ between forms of opposite charge, which it made about 2.5 times too large.", "known_error": "In our tests in r²SCAN, a cell about twice as large moved 35 shifts at 16 charged defects by a mean 0.02 eV (1.5% of their mean size) and at most 0.08, and 12 shifts at 6 neutral ones by a mean 0.04 eV (6%) and at most 0.15, at a deep defect in silicon. A cutoff of 600 eV with harder PAW files for the light elements moved 20 shifts by a mean 0.01 eV (0.7%). Like atoms' core levels in the perfect cells differ by up to 0.04 eV, and mostly by under 0.01, so a shift of under 0.1 eV means little. Searching 61 defects again, with three times the random moves, found a lower state at 7 of their 183 stable charges (4%).", "notes": ["With one k-point, atoms that should be alike beside a deep defect in silicon can differ in their places and shifts, and the most shifted of them is the one given. ", "In our test on one pair of gas molecules, the frozen core of this PAW file for B made the B 1s shift 7% larger than all-electron ΔSCF's in PySCF.", "In our tests on a few gas molecules, the frozen core of this PAW file for Si made Si 2p shifts about 10% larger than all-electron ΔSCF's in PySCF with bonds to F or Cl, and about 20% with bonds to O."], "lines": [{"line": "B 1s", "atom": "B1", "which": "the defect's own B", "neighbours_in_r²SCAN": "4 Si at 2.01 to 2.09 Å", "against": "the line of B_Si(-1) in the same crystal", "shift_eV": {"r²SCAN": 0.26, "HSE06": 0.26, "PBEsol": 0.24}, "agreement_between_methods": "The three methods agree on the sign. They span 0.02 eV, or 8% of their mean size.", "parts_in_r²SCAN_eV": {"initial_state": 0.21, "screening": 0.05}, "alignment_and_images_included_in_r²SCAN_eV": 0.23, "reference_sites_in_r²SCAN": [{"neighbours": "4 Si at 2.08 to 2.09 Å"}]}, {"line": "F 1s", "atom": "F2", "which": "the defect's own F", "neighbours_in_r²SCAN": "2 Si at 1.74 to 1.77 Å", "against": "the line of F_i(+1) in the same crystal", "shift_eV": {"r²SCAN": -0.4, "HSE06": -0.42, "PBEsol": -0.37}, "agreement_between_methods": "The three methods agree on the sign. They span 0.05 eV, or 13% of their mean size.", "parts_in_r²SCAN_eV": {"initial_state": -0.42, "screening": 0.02}, "alignment_and_images_included_in_r²SCAN_eV": -0.25, "reference_sites_in_r²SCAN": [{"neighbours": "2 Si at 1.75 Å"}]}, {"line": "Si 2p", "atom": "Si4", "which": "the Si whose bonds the defect changes most, or one of several such, which is on or near a site of its own, 1.8 Å from the nearest part of the defect", "neighbours_in_r²SCAN": "1 F at 1.77 Å, 1 B at 2.01 Å and 2 Si at 2.37 Å", "against": "the line of Si in the perfect crystal", "shift_eV": {"r²SCAN": 1.23, "HSE06": 1.27, "PBEsol": 1.09}, "agreement_between_methods": "The three methods agree on the sign. They span 0.18 eV, or 15% of their mean size.", "parts_in_r²SCAN_eV": {"initial_state": 1.03, "screening": 0.2}, "alignment_and_images_included_in_r²SCAN_eV": -0.01, "reference_sites_in_r²SCAN": [{"neighbours": "4 Si at 2.36 Å"}]}], "structure_in_r²SCAN": {"shape": "One B lies on a 4-fold site of Si, with 4 Si at 2.01 to 2.09 Å. One F lies between the sites, with 2 Si at 1.74 to 1.77 Å. Those two atoms are 2.99 Å apart. Of the host's other atoms, these have drawn apart: Si–Si from 2.36 to 3.51 Å.", "largest_force_eV_per_Å": 0.02, "triplet_above_the_closed_shell_at_this_structure_and_k_point_eV": 1.05, "nearest_and_most_shifted_atoms": {"columns": "atom, x, y and z (Å from the defect's middle), and initial-state shift (eV; B 1s, F 1s and Si 2p) from its own site in the perfect crystal, or for one of the defect's own atoms from its reference", "rows": ["B1 0.283 1.037 -1.036 +0.21", "F2 -0.283 -1.037 1.036 -0.42", "Si3 0.642 -2.076 2.077 +1.17", "Si4 -1.160 0.051 -0.051 +1.03", "Si5 -0.916 2.234 -2.233 -0.05", "Si6 1.489 -0.240 -2.168 +0.03", "Si7 1.490 2.170 0.241 +0.03", "Si8 -2.432 -1.684 -1.041 -0.02", "Si9 -2.431 1.041 1.685 -0.02", "Si10 1.788 -3.224 0.410 +0.02", "Si11 1.787 -0.408 3.224 +0.02", "Si12 -1.037 -3.215 3.217 +0.07", "Si13 0.307 3.663 -3.662 -0.13", "Si14 -2.368 3.661 -0.992 -0.08", "Si15 -2.368 0.993 -3.659 -0.08", "Si16 2.979 0.941 -3.617 -0.08", "Si17 0.309 -4.479 -0.942 +0.10", "Si18 -3.728 -3.071 0.398 +0.14", "Si19 -3.728 -0.398 3.072 +0.14", "Si20 -2.391 -4.482 1.755 +0.13", "Si21 -2.391 -1.754 4.483 +0.13"]}, "references": {"B_Si(-1)": "One B lies on a 4-fold site of Si, with 4 Si at 2.08 to 2.09 Å.", "F_i(+1)": "One F lies between the sites, with 2 Si at 1.75 Å. Of the host's other atoms, these have drawn apart: Si–Si from 2.36 to 3.50 Å."}, "primitive_cell_Å": ["0.0000 2.7221 -2.7221", "-2.7221 -2.7221 0.0000", "0.0000 2.7221 2.7221"], "supercell_matrix": [[-3, -6, -3], [-3, 0, 3], [-3, 0, -3]], "nearest_image_Å": 16.3}, "run_times": ["r²SCAN relaxation in VASP, with core levels and a triplet's single point, 3 runs (216 to 217 atoms): 968 to 1,629 s each on 16 vCPUs (AMD EPYC, Intel Xeon).", "r²SCAN relaxation of the perfect cell in VASP, with core levels and Bader charges (216 atoms): 645 s on 16 vCPUs (AMD EPYC).", "r²SCAN single point in VASP, and its Bader charges in critic2 (216 atoms): 600 s on 16 vCPUs (AMD EPYC).", "r²SCAN single points without a core hole and with each, in VASP, from a semilocal warm-up, 4 runs (216 to 217 atoms): 562 to 2,573 s each on 16 vCPUs (AMD EPYC, Intel Xeon).", "HSE06 single point without a core hole, in VASP, from a semilocal warm-up, 4 runs (216 to 217 atoms): 1,192 to 1,732 s each on 16 vCPUs (AMD EPYC).", "HSE06 single point with a core hole, in VASP, from a semilocal warm-up, 6 runs (216 to 217 atoms): 1,353 to 1,647 s each on 16 vCPUs (AMD EPYC).", "PBEsol single points without a core hole and with each, in VASP, from a semilocal warm-up, 4 runs (216 to 217 atoms): 415 to 691 s each on 16 vCPUs (AMD EPYC, Intel Xeon).", "PBEsol single point without a core hole, in VASP, from a semilocal warm-up (216 atoms): 205 s on 16 vCPUs (AMD EPYC)."]}